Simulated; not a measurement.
{"formula": "Sr3SiP4", "space_group": "Pnma", "property": "spin–orbit splittings at the band edges", "method": {"name": "r²SCAN with spin–orbit coupling", "program": "dft", "known_error": "In our tests on 11 semiconductors with no atom heavier than tellurium, r²SCAN's split-off energies were typically 5% under the measured ones (in Carrier and Wei, arXiv:cond-mat/0403409), while its gaps are usually too narrow, and its spin splittings have had only one test against measurement (Sakano et al., arXiv:1205.3005)."}, "notes": ["The bands, and so the gap, were made self-consistent with spin–orbit coupling, with no atom moved.", "The crystal has an inversion, which with time reversal keeps every level twofold, so no band's spins are split.", "Coordinates of k are in the reciprocal axes of the conventional cell.", "The remaining notes are on the crystal's structure and ground state.", "The gap in r²SCAN is typically 20 to 30% too narrow, by our tests."], "structure": {"cell": {"a": 8.101, "b": 10.204, "c": 9.522}, "sites": [["Sr", "4c", 0.1668, 0.25, 0.0823], ["Sr", "8d", 0.0408, 0.5482, 0.3106], ["Si", "4c", 0.2705, 0.25, 0.5473], ["P", "4c", 0.0496, 0.25, 0.4073], ["P", "4c", 0.2065, 0.25, 0.7695], ["P", "8d", 0.1247, 0.5461, 0.9676]], "relaxed_in": "r²SCAN", "starting_structure": "a calculated one from the Alexandria database"}, "values": {"r²SCAN_gap_without_the_coupling_eV": 1.58, "r²SCAN_gap_with_the_coupling_eV": 1.58, "valence_top_at": "near k = (0.25, 0, 0)", "conduction_bottom_at": "near k = (0, 0.21, 0.38)", "valence_spin_splitting_meV": 0, "valence_spin_splitting_coefficient_α_eV_Å": 0, "conduction_spin_splitting_meV": 0, "conduction_spin_splitting_coefficient_α_eV_Å": 0}, "ground_state": {"method": "r²SCAN", "program": "dft", "energy_above_hull_meV_per_atom": 60, "magnetic_order": "none"}, "notes_on_the_results": {"notes": ["Without the coupling, neither edge is a threefold level that lies clear of the other bands, so no split-off energy is given."]}, "run_times": {"this_property": ["r²SCAN+SOC single point with band energies (32 atoms, 3×3×3 k-mesh, with a search for the band edges over many further k-points): 42 s on 16 vCPUs (AMD EPYC)."]}}